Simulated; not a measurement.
{"formula": "FeGe", "space_group": "P2_13", "property": "band gap", "method": {"name": "HSE06, without phonons or spin–orbit coupling", "program": "dft", "known_error": "In our tests HSE06 closed several narrow gaps, of up to 0.3 eV, and an optical one of 0.75 eV. A zero can also be false where the real crystal has a lower symmetry."}, "notes": ["The remaining notes are on the crystal's structure and ground state.", "A real form can lie above another if it is made at high pressure or temperature. DFT can also misrank two forms, as r²SCAN puts rutile above anatase, and hcp Co above bcc.", "r²SCAN puts the magnetic metals Cr, Fe and Co too low in energy beside many of their compounds, so one that has been made can seem unstable, most of all where that element is among its competing phases.", "r²SCAN can give a metal moments that are too large, or that the real one lacks, and can choose the wrong order."], "caution": "The crystal's structure or ground state is in some doubt; see the notes after the results.", "values": {"band_gap_eV": 0.0}, "measured": ["Measured: band gap 0 eV (a metal, no gap)."], "structure": {"cell": {"a": 4.723}, "sites": [["Fe", "4a", 0.1146, 0.1146, 0.1146], ["Ge", "4a", 0.4074, 0.4074, 0.4074]], "relaxed_in": "r²SCAN", "starting_structure": "a measured one from the Crystallography Open Database"}, "ground_state": {"method": "r²SCAN", "program": "dft", "energy_above_hull_meV_per_atom": 164, "band_gap_eV": 0.0, "magnetic_order": "antiferromagnetic"}, "notes_on_the_results": {"notes": ["The remaining notes are on the crystal's structure and ground state.", "Another structure of this formula, one from the Materials Project in space group P6/mmm, lies 105 meV per atom below the crystal.", "In its magnetic order, a distortion strains the crystal by up to 1.7% and shifts atoms by up to 0.09 Å, which is averaged out in the structure that is given."]}, "run_times": {"this_property": ["HSE06 single point with band energies (8 atoms, 128 k-points, bands at 8 k-points, spin-polarised): 6.7 min on 16 vCPUs (Intel Xeon).", "HSE06 single point (8 atoms, 128 k-points, spin-polarised): 2.8 min on 16 vCPUs (AMD EPYC).", "Together these used 2.5 vCPU-hours."]}}